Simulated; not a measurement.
{"formula": "Sc3Ag2Ga4", "space_group": "C2/m", "property": "optical response and colour of a metal", "method": {"name": "r²SCAN", "program": "dft", "known_error": "In our tests on 21 metals, its reflectance near 633 nm missed the measured one by 4 percentage points in the median, but by 19 to 28 in copper, TiN and AuAl₂, and in an earlier test by 38 in VN."}, "notes": ["The spectrum is that of independent particles, without local fields or spin–orbit coupling. The free electrons' damping isn't calculated, but taken as 0.1 eV. The transitions between bands are smeared by 0.1 eV, and their lifetimes, which would smooth peaks and dips, are left out.", "A reflectance is a flat surface's at normal incidence, and the colour is that of its mirror reflection in daylight. They and ε are means over polarisations. The film is free-standing and has that mean ε, and the sunlight is AM1.5G. The sphere is far smaller than the wavelength, and a value for a range is a mean over photon energy. The dip is the lowest clear local minimum from 390 to 750 nm, and its place is only rough.", "r²SCAN puts the filled d bands of Ag too high, so any transitions from them begin too low, in a true metal by some tenths of an eV.", "The lowest plasmon is taken as the first energy at which ε₁ rises through zero with an ε₂ under 2, or under 5 if that zero is sharp. The strongest peak of energy loss can lie far higher. Over 8 eV ε₁ often grazes zero, so the plasmon can be many eV wide, and another zero could have counted. Its energy hasn't been tested against measurement."], "values": {"unscreened_plasma_energy_of_free_electrons_eV": 3.47, "least_unscreened_plasma_energy_over_polarisations_eV": 3.11, "polarisation_of_plasmon_and_onset": "in the direction in which the crystal conducts best", "lowest_plasmon_eV": 13.46, "interband_onset_eV": null, "reflectance_percent": {"450 nm": 47, "550 nm": 50, "633 nm": 52, "650 nm": 53}, "permittivity_at_633_nm": {"ε1": -0.33, "ε2": 17}, "dip_in_reflectance": {"wavelength_nm": 420, "reflectance_percent": 46}, "interband_ε2": {"0.5 eV": 31, "0.75 eV": 26, "1 eV": 43, "1.25 eV": 35, "1.5 eV": 26, "2 eV": 16, "3 eV": 14, "5 eV": 11}, "plasmonic_quality_−ε1/ε2_at_633_nm": 0.02, "colour_CIELAB": {"L*": 76, "a*": 0, "b*": 3, "C*": 3}, "sunlight_absorbed_by_an_opaque_piece_percent": 45, "daylight_through_a_10_nm_film_percent": 28, "width_of_hyperbolic_range_eV": 0.0, "absorption_of_a_small_sphere_in_water_um2_per_um3": {"400 to 700 nm": 15, "700 to 1350 nm": 4.8}, "mean_interband_ε2_from_800_to_2500_nm": 32}, "structure": {"cell": {"a": 10.089, "b": 4.421, "c": 8.236, "beta": 116.79}, "sites": [["Sc", "2a", 0, 0, 0], ["Sc", "4i", 0.3344, 0, 0.3358], ["Ag", "4i", 0.3863, 0, 0.721], ["Ga", "4i", 0.0387, 0, 0.3737], ["Ga", "4i", 0.2541, 0, 0.9235]], "relaxed_in": "r²SCAN", "starting_structure": "a calculated one from the Alexandria database"}, "ground_state": {"method": "r²SCAN", "program": "dft", "energy_above_hull_meV_per_atom": 4, "magnetic_order": "none"}, "notes_on_the_results": {"notes": ["The free electrons' plasma energy is 3.47 eV (3.8 at 10° from a, 3.5 nearly perpendicular to the ab plane and 3.1 along b). The plasmon is given for light polarised in the direction in which the crystal conducts best. That polarisation's ε₁ first rises through zero at 0.71 eV, but with an ε₂ of 24 that is too damped to count as a plasmon. The lowest zero that is sharp, or has little loss, is the plasmon at 13.46 eV.", "Up to 8 eV, the mean ε₂ of the transitions between bands has a local peak of 46 at 1.1 eV. For light polarised in the direction in which the crystal conducts best, the ε₂ of the transitions between bands is already over 1 at 0.3 eV, the lowest energy that is looked at, so no onset is given. A clear window, in which it stays under 1 just above the plasmon, is looked for only where the plasmon lies under 5 eV.", "At 633 nm, by axis, ε is −7.2 + 18i at 56° from a, 2.9 + 16i at 29° from c and 3.3 + 17i along b. Depending on the polarisation, the reflectance runs from 47 to 61%, a contrast of 13 points by the unrounded values.", "The absorption of a small sphere of it in water has no strong, clear peak between 0.5 and 5 eV, but rises to 50 μm² per μm³ by 5 eV. The sphere's plasmon needs ε₁ near −3.5 and a small ε₂.", "From 1.11 eV to 3.83 eV, ε₁ is negative for one polarisation and positive for another, and that is the widest of several such stretches. But to count as hyperbolic it has to be larger in size than ε₂ in both, and no such range is 0.05 eV wide. Within that stretch it comes nearest at 1.36 eV, where ε is −20 + 37i at 52° from c and 9.6 + 25i at 26° from a."]}, "run_times": {"this_property": ["r²SCAN single point with independent-particle optics (9 atoms, 400 k-points, 200-point k-mesh for the optics, 127 bands, k·p interpolation between the k-points): 1.8 min on 4 vCPUs (AMD EPYC)."]}}